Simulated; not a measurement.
{"formula": "Sc2AsSe", "space_group": "P6_3/mmc", "property": "electric field gradients and quadrupole couplings", "method": {"name": "r²SCAN", "program": "dft", "known_error": "In our tests on 74 crystals, 83 quadrupole couplings of various elements lay typically 10% from the measured ones, and within 25% four times in five, though small ones can be far off."}, "notes": ["The gradients are for atoms at rest. Vzz is the tensor's principal value of largest size. A coupling is the size of eQVzz/h, for the isotope's tabulated quadrupole moment Q (Stone, IAEA, INDC(NDS)-0833, 2021)."], "caution": "Some of these results are doubtful; see the notes after them.", "structure": {"cell": {"a": 3.843, "c": 12.899}, "sites": [["Sc", "4f", "1/3", "2/3", 0.6156], ["As", "2a", 0, 0, 0], ["Se", "2c", "1/3", "2/3", 0.25]], "relaxed_in": "r²SCAN", "starting_structure": "a calculated one from the Alexandria database"}, "values": {"sites": {"Sc": {"Vzz_1e21_V_per_m2": -0.52, "asymmetry": 0.0, "isotope": "45Sc", "quadrupole_coupling_size_MHz": 2.78, "highest_NQR_line_MHz": 0.595}, "As": {"Vzz_1e21_V_per_m2": 1.58, "asymmetry": 0.0, "Vzz_axis": "along c", "isotope": "75As", "quadrupole_coupling_size_MHz": 11.9, "highest_NQR_line_MHz": 5.95}, "Se": {"Vzz_1e21_V_per_m2": 0.77, "asymmetry": 0.0}}}, "ground_state": {"method": "r²SCAN", "program": "dft", "energy_above_hull_meV_per_atom": 0, "magnetic_order": "none"}, "notes_on_the_results": {"notes": ["By Löwdin's projections, As's p orbital along the axis of Vzz holds 1.40 electrons, and the two across it 1.39 each on average. These counts move charge from anions to cations, so they compare only between sites with like neighbours, and to about 0.03 electron. In our tests an imbalance of under 0.2 electron followed the gradient poorly.", "At Sc and Se, a coarser mesh of k-points may change the gradient by up to a quarter, or by 0.04 × 10²¹ V/m² where it is small."]}, "run_times": {"this_property": ["r²SCAN single point with electric field gradients (8 atoms, 3,087 k-points): 11 s on 16 vCPUs (AMD EPYC).", "r²SCAN single point with electric field gradients (8 atoms, 1,445 k-points): 20 s on 4 vCPUs (AMD EPYC).", "r²SCAN single point (8 atoms, 676 k-points): 14 s on 4 vCPUs (AMD EPYC).", "Together these used 5.2 vCPU-minutes."]}}